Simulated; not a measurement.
{"formula": "C5H4O2N2", "space_group": "P2_1/m", "property": "band gap", "method": {"name": "HSE06, without phonons or spin–orbit coupling, but for the values that name the coupling", "program": "dft", "known_error": "In our tests on crystals of molecules or rare-gas atoms, HSE06's gap was 2 to 4.6 eV narrower than our G₀W₀'s and 3.8 narrower than one measured band gap, though 0.3 above one edge of absorption."}, "notes": ["Coordinates of k are in the reciprocal axes of the conventional cell."], "values": {"band_gap_eV": 4.33, "gap_type": "direct", "valence_top_at": "zone-boundary point k = (0, 0, 0.5)", "conduction_bottom_at": "zone-boundary point k = (0, 0, 0.5)", "least_direct_gap_eV": 4.33, "band_gap_with_spin_orbit_eV": 4.33}, "structure": {"cell": {"a": 5.914, "b": 5.963, "c": 7.416, "beta": 111.28}, "sites": [["C", "2e", 0.0889, 0.25, 0.3326], ["C", "2e", 0.6377, 0.25, 0.0702], ["C", "2e", 0.6806, 0.25, 0.2666], ["C", "2e", 0.8055, 0.25, 0.8066], ["C", "2e", 0.8407, 0.25, 0.0178], ["H", "2e", 0.2702, 0.25, 0.4423], ["H", "2e", 0.4552, 0.25, 0.9636], ["H", "2e", 0.5346, 0.25, 0.3217], ["H", "2e", 0.9625, 0.25, 0.621], ["O", "2e", 0.0071, 0.25, 0.771], ["O", "2e", 0.6018, 0.25, 0.683], ["N", "2e", 0.067, 0.25, 0.1482], ["N", "2e", 0.906, 0.25, 0.3976]], "relaxed_in": "r²SCAN+rVV10", "starting_structure": "a measured one from the Crystallography Open Database"}, "ground_state": {"method": "r²SCAN+rVV10", "program": "dft", "energy_above_hull_meV_per_atom": 229, "band_gap_eV": 3.09, "magnetic_order": "none"}, "notes_on_the_results": {"notes": ["The valence bands are as high at a point near k = (0.19, 0, 0.41), to within 0.01 eV.", "Spin–orbit coupling doesn't change the gap in r²SCAN on this structure, and so is taken not to change HSE06's.", "The remaining notes are on the crystal's structure and ground state.", "Its volume ends 8% smaller and its cell's b ends 6% shorter than in the measured structure from which it began. The calculation leaves out thermal and zero-point expansion."]}, "run_times": {"this_property": ["HSE06 single point with band energies (26 atoms, 24 k-points, bands at 5 k-points): 23 s on 16 vCPUs (Intel Xeon).", "r²SCAN single point (26 atoms, 36 k-points): 13 s on 4 vCPUs (Intel Xeon).", "r²SCAN single point (26 atoms, 160 k-points): 4 s on 16 vCPUs (AMD EPYC).", "r²SCAN single point with band energies (26 atoms, 36 k-points, bands at 107 k-points): 22 s on 16 vCPUs (Intel Xeon).", "r²SCAN single point with band energies (26 atoms, 36 k-points, bands at 18 k-points): 13 s on 4 vCPUs (Intel Xeon).", "r²SCAN+SOC single point with band energies (26 atoms, 36 k-points, with a search for the band edges over many further k-points): 16 s on 16 vCPUs (Intel Xeon).", "Together these used 19 vCPU-minutes.", "Of these, the runs added for a study of the band edges with spin–orbit coupling (methods run: r²SCAN, r²SCAN+SOC) used 13 vCPU-minutes.", "A calculation may also rest on runs that weren't added for it."]}}